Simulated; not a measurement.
{"formula": "Sc4AsS4", "space_group": "I4/m", "property": "plasma frequency and Fermi velocity", "method": {"name": "r²SCAN", "program": "The DFT code and BoltzTraP2 26.3.1", "known_error": "In our tests on 28 metals, its plasma frequencies missed the measured ones by 13% in the median and were mostly too high, most of all in the magnets Fe and FeSn, at 1.7 and 2.6 times the measured."}, "notes": ["BoltzTraP2 interpolated the bands from 414 irreducible k-points. The sums over the Fermi surface are at 300 K, without spin–orbit coupling. The plasma frequency is Drude's, unscreened. All electrons are taken to have one mean free path λ, which isn't calculated. Correlations that make electrons heavier are left out."], "values": {"plasma_frequency_eV": 2.89, "rms_fermi_velocity_1e5_m_per_s": 4.87, "resistivity_times_mean_free_path_1e-16_ohm_m2": 29.1, "lowest_plasma_frequency_eV": 2.74, "highest_plasma_frequency_eV": 3.19, "resistivity_times_mean_free_path_along_best_axis_1e-16_ohm_m2": 25.1, "resistivity_times_mean_free_path_along_worst_axis_1e-16_ohm_m2": 31.7}, "structure": {"cell": {"a": 8.352, "c": 5.219}, "sites": [["Sc", "8h", 0.1023, 0.2945, 0], ["As", "2a", 0, 0, 0], ["S", "8h", 0.1901, 0.6023, 0]], "relaxed_in": "r²SCAN", "starting_structure": "a calculated one from the Alexandria database"}, "ground_state": {"method": "r²SCAN", "program": "dft", "energy_above_hull_meV_per_atom": 73, "magnetic_order": "none"}, "notes_on_the_results": {"notes": ["The plasma frequency is 2.74 eV in the ab plane and 3.19 along c, with a root mean square of 2.89. On their own k-mesh, these sums have 0.27 states per eV and atom at the Fermi level.", "The resistivity times λ is 31.7 × 10⁻¹⁶ Ω m² in the ab plane and 25.1 along c, with a harmonic mean of 29.1."]}, "run_times": {"this_property": ["r²SCAN single point with band energies (9 atoms, 256 k-points, bands at 60 k-points): 17 s on 4 vCPUs (AMD EPYC).", "r²SCAN single point with band energies, 4 runs (9 atoms, 256 k-points): from 10 s (bands at 168 k-points) to 14 s (bands at 414 k-points) on 16 vCPUs (AMD EPYC), summing to 48 s.", "BoltzTraP2, band interpolation and Boltzmann transport, 3 runs (9 atoms, 3 bands): from 3 s (60 irreducible k-points) to 4 s (414 irreducible k-points) on 4 vCPUs, summing to 10 s.", "Together these used 15 vCPU-minutes."]}}